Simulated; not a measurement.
{"formula": "Tl3BS3", "space_group": "P2_1/m", "property": "point defect", "of": {"defect": "interstitial S"}, "method": {"name": "HSE06 supercell at one k-point, with the atoms held where r²SCAN left them after a search in PBEsol, and corrected for its size", "program": "VASP 6.6.1, with our DFT code for the band gap and the permittivities, and pydefect 0.10.1 for the correction"}, "notes": ["Charges from +2 to −2 were calculated, in a supercell of 56 atoms whose images lie 11.9 Å apart. There, at one mean-value k-point, away from Γ, VASP relaxed 16 defect structures with PBEsol, and then, with r²SCAN, the best at each charge that the defect held. A relaxation stops, often at its first step in the second functional, once it is predicted to gain under 4 meV more in the first or 8 meV in the second, and that gain is counted. One that runs out of steps may have up to 50 meV left. The size correction (after Kumagai and Oba) uses a static permittivity of 22 to 26 by axis.", "Only its likeliest places were calculated, so a lower one may have been missed. Only the nearest neighbours are listed, so longer bonds may be left out.", "The remaining notes are on the crystal's structure and ground state.", "The gap in r²SCAN is typically 20 to 30% too narrow, by our tests.", "With spin–orbit coupling a gap in r²SCAN is usually too narrow, so it needn't be nearer the real one than the gap without."], "caution": "Some of these results are doubtful; see the notes after them.", "structure": {"cell": {"a": 5.581, "b": 9.807, "c": 6.716, "beta": 97.71}, "sites": [["Tl", "2e", 0.1675, 0.25, 0.0168], ["Tl", "4f", 0.2772, 0.5517, 0.6728], ["B", "2e", 0.6102, 0.25, 0.7393], ["S", "2e", 0.3252, 0.25, 0.5713], ["S", "4f", 0.2497, 0.5881, 0.178]], "relaxed_in": "r²SCAN", "starting_structure": "a measured one from the Crystallography Open Database"}, "values": {"host_band_gap_eV": 1.76, "stable_charges": null, "transition_levels": [{"charges": "+2/0", "above_valence_band_eV": null, "below_conduction_band_eV": null}, {"charges": "0/-2", "above_valence_band_eV": 1.19, "below_conduction_band_eV": 0.57}]}, "ground_state": {"method": "r²SCAN", "program": "our DFT code", "energy_above_hull_meV_per_atom": 0, "magnetic_order": "none"}, "notes_on_the_results": {"notes": ["VASP then ran HSE06 on five of the defect's structures and on the perfect cell, with the atoms held. Those are the states that were stable in r²SCAN or might become so, and the hybrid hasn't tested any other charge. The valence-band top is the perfect cell's highest level, moved by r²SCAN's step from its k-point to the true top, and the gap of 1.8 eV is HSE06's by our DFT code. These values leave out spin–orbit coupling, which narrows the ground state's gap by 0.13 eV.", "The study in r²SCAN has these doubts. At a charge of +2, but for the move of the valence-band top to HSE06's, holes are bound hardly more deeply than in the perfect crystal, if at all, and may lie on the host. So that charge isn't counted. Whether a charge more positive than 0 is stable isn't known, since that turns on an energy that this method can't give. The hybrid ran only on its structures, so a level beside a charge of +2 isn't settled here either.", "As the Fermi level rises through the gap, the defect's charge seems to go from +2 to 0, then −2. (+2/0) isn't settled, and came out 0.22 eV above the valence-band top and 1.54 eV below the conduction-band bottom. It takes more than one electron at once (negative U), and there the charge +1 lies 0.23 eV higher. (0/−2) lies 1.19 eV above the valence-band top and 0.57 eV below the conduction-band bottom. It takes more than one electron at once (negative U), and there the charge −1 lies 0.61 eV higher.", "Counting from the valence-band top, the study from r²SCAN's energies, in the same gap, has (+2/0) at 0.10 eV; (0/−2) at 1.10 eV. Not all of that study's levels are settled.", "At a charge of −2, it has 1 B at 1.93 Å and 1 Tl at 2.69 Å, and one Tl atom has moved 1.4 Å away from it. At a charge of 0, it has 1 S at 2.08 Å. At a charge of +2, it has 1 S at 2.07 Å, and 2 S atoms have moved 0.9 to 1.0 Å off their sites.", "At a charge of −2 at least one starting structure didn't settle, or rearranged the whole cell, and is left out. That near the valence-band top, and at so high a charge, (+2/0) may not lie in the gap at all, given the error of the correction for the cell's size."], "on_the_method": {"known_error": "This sort of defect wasn't checked systematically, but donors' levels deeper than 0.1 eV were 0.3 eV from measured ones on average, and anion vacancies' 0.5 eV."}}, "run_times": {"this_property": ["Our DFT code, r²SCAN single point (14 atoms, 36 k-points): 4 s on 4 vCPUs (AMD EPYC).", "Our DFT code, r²SCAN single point (14 atoms, 120 k-points): 9 s on 16 vCPUs (Intel Xeon).", "Our DFT code, HSE06 single point with band energies (14 atoms, 32 k-points, bands at 6 k-points): 3.9 min on 16 vCPUs (Intel Xeon).", "Our DFT code, r²SCAN single point with band energies (14 atoms, 72 k-points, bands at 4 k-points): 10 s on 4 vCPUs (AMD EPYC).", "Our DFT code, r²SCAN DFPT Γ-point phonons, permittivity and Born charges with their ground state (14 atoms, 40 k-points, further k-points of its own for the field's response): 85 s on 16 vCPUs (AMD EPYC).", "Our DFT code, r²SCAN DFPT Γ-point phonons with their ground state (14 atoms, 168 k-points): 70 s on 16 vCPUs (AMD EPYC).", "pydefect, finite-size charge corrections, 19 runs: 1 to 3 s each on 4 vCPUs (AMD EPYC), summing to 44 s.", "Its runs, timed or not, include those on the perfect crystal, and the semilocal search for the defect's structures."]}}